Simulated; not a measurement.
{"formula": "Zn2Si2SbAs3", "space_group": "C2", "property": "point defect", "of": {"defect": "Sb on As's site", "site": ["As", "4c", 0.2499, 0.2658, 0.7359]}, "method": {"name": "r²SCAN supercell at one k-point, searched from several starting structures in PBEsol, corrected for its size, and set against HSE06's band edges", "program": "VASP 6.6.1, with our DFT code for the band edges and the permittivity, and pydefect 0.10.1 for the correction"}, "notes": ["An electron that might trap itself beside it wasn't sought. Only the nearest neighbours are listed, so longer bonds may be left out."], "caution": "Some of these results are doubtful; see the notes after them.", "structure": {"cell": {"a": 12.498, "b": 5.71, "c": 5.738, "beta": 116.67}, "sites": [["Zn", "4c", 0.1306, 0, 0.8673], ["Si", "4c", 0.1291, 0.5255, 0.3906], ["Sb", "2a", 0, 0.2702, 0], ["As", "2b", 0, 0.755, 0.5], ["As", "4c", 0.2499, 0.2658, 0.7359]], "relaxed_in": "r²SCAN", "starting_structure": "a calculated one, made by putting other elements into a structure from the Materials Project or the Crystallography Open Database and relaxing it with the learned potential PET-OMat"}, "values": {"host_band_gap_eV": 1.38, "stable_charges": [0], "transition_levels": [], "formation_energy_with_fermi_level_at_valence_band_top_eV": {"0": 0.2}, "formation_energy_with_fermi_level_in_mid_gap_eV": 0.2, "growth_for_these_energies": {"favours_the_defect": "most", "chemical_potentials_from_elements_at_0_K_eV": {"Sb": 0.0, "As": -0.41}, "in_equilibrium_with": ["the phases into which the crystal would decompose, in its place", "elemental Si", "solid ZnSb₂ (structure by analogy)", "solid ZnSiAs₂ from the Materials Project"]}}, "ground_state": {"method": "r²SCAN", "program": "our DFT code", "energy_above_hull_meV_per_atom": 32, "magnetic_order": "none"}, "notes_on_the_results": {"notes": ["Charges from +2 to −2 were calculated, in a supercell of 48 atoms whose images lie 10.6 Å apart. There, at one mean-value k-point, away from Γ, VASP relaxed 16 defect structures with PBEsol, and then, with r²SCAN, the best at each charge that the defect held. A relaxation stops, often at its first step in the second functional, once it is predicted to gain under 4 meV more in the first or 8 meV in the second, and that gain is counted. One that runs out of steps may have up to 50 meV left. The size correction (after Kumagai and Oba) uses a static permittivity of 13.1 to 13.9 by axis. Of two sites it is on the one that is lowest at a charge of 0, by 0.16 eV in PBEsol. Its other charges were started only there, and on another site its levels may differ.", "Aligned by the mean electrostatic potential, HSE06's valence-band top lies 0.21 eV below r²SCAN's, and its conduction-band bottom 0.15 eV above r²SCAN's, whose gap is 1.02 eV with the supercell's settings. These values leave out spin–orbit coupling, which narrows the ground state's gap by 0.09 eV. Unless it is said below, a deep level stays put while those edges move, so its depth changes by that edge's shift.", "The defect is neutral at every Fermi level, with no level in the gap.", "At a charge of 0, it has 2 Si at 2.55 Å and 2 Zn at 2.60 Å, where As had 2 Si at 2.39 Å and 2 Zn at 2.48 Å.", "These energies put the crystal 32 meV per atom above its competing phases of other formulas, so it is taken as level with them, which narrows the chemical potentials' range or fixes them.", "The remaining notes are on the crystal's structure and ground state.", "Without spin–orbit coupling, a narrow gap in r²SCAN of a compound of Sb, Te, Hg or Tl can be too wide as well as too narrow."], "on_the_method": {"known_error": "This sort of defect wasn't checked systematically, but donors' levels deeper than 0.1 eV were 0.4 eV from measured ones on average, and anion vacancies' 0.6 eV; formation energies were 0.5 eV off for Schottky and Frenkel pairs, nearly all in halides, and a like calculation of neutral oxygen vacancies was 0.8 eV off."}}, "run_times": {"this_property": ["Our DFT code, r²SCAN single point (8 atoms, 48 k-points): 6 s on 4 vCPUs (AMD EPYC 9R45).", "Our DFT code, HSE06 single point with band energies (8 atoms, 75 k-points, bands at 2 k-points): 1.7 min on 16 vCPUs (AMD EPYC).", "Our DFT code, r²SCAN single point with band energies (8 atoms, 5×5×5 k-mesh, bands at 4 k-points): 13 s on 4 vCPUs (Intel Xeon 6975P-C).", "Our DFT code, r²SCAN DFPT Γ-point phonons, permittivity and Born charges with their ground state (8 atoms, 128 k-points, 432-point k-mesh for the density and further k-points of its own for the field's response): 4.8 min on 16 vCPUs (AMD EPYC).", "pydefect, finite-size charge corrections, 12 runs: 2 to 3 s each on 4 vCPUs (AMD EPYC), summing to 33 s.", "Its runs, timed or not, include those on the perfect crystal, and any on an element, but not those behind its hull of competing phases."]}}